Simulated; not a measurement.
{"formula": "Sr2GdBiO6", "space_group": "P2_1/c", "property": "refractive index and optical absorption", "method": {"name": "r²SCAN by independent particles, moved to HSE06's gap, without excitons, local fields, phonons or spin–orbit coupling", "program": "dft", "known_error": "We have no test on magnets, and in our tests on 54 other crystals with direct gaps over 1.2 eV, it missed the refractive index measured below the gap by 3% on average."}, "notes": ["In a magnet one shift for all transitions is crude, and those within an ion's own shell, which colour many such crystals, are missing. If p, d or f levels of Bi form a band edge, spin–orbit coupling mixes them, which can brighten a weak or forbidden transition, though not one that parity forbids, and can shrink the spread between polarisations. r²SCAN misplaces the f levels of Gd, so the transitions from or to them are unreliable.", "The onsets share the error of HSE06's gap. In our tests on 150 semiconductors to which it gave 1 to 4 eV, HSE06 missed the measured gap by 0.3 eV on average, and was up to about 1 eV too narrow in ionic ones.", "The remaining notes are on the crystal's structure and ground state.", "The gap in r²SCAN is typically 20 to 30% too narrow, by our tests.", "r²SCAN can choose the wrong magnetic order, or give one to a crystal that really has none."], "caution": "The crystal's structure or ground state is in some doubt; see the notes after the results.", "structure": {"cell": {"a": 5.918, "b": 6.054, "c": 10.292, "beta": 124.91}, "sites": [["Sr", "4e", 0.2618, 0.0451, 0.7499], ["Gd", "2a", 0, 0, 0], ["Bi", "2d", 0.5, 0, 0.5], ["O", "4e", 0.1653, 0.0348, 0.2606], ["O", "4e", 0.2637, 0.6969, 0.0489], ["O", "4e", 0.3596, 0.2155, 0.0526]], "relaxed_in": "r²SCAN", "starting_structure": "a calculated one from the Materials Project"}, "values": {"refractive_index_at_long_wavelengths": 2.0, "electronic_permittivity": 4.0, "refractive_index_at_589_nm": 2.06, "refractive_index_at_589_nm_by_polarisation": {"perpendicular to the ab plane": 2.05, "along b": 2.06, "along a": 2.06}, "birefringence_at_long_wavelengths": 0.014, "birefringence_at_589_nm": 0.014, "abbe_number": 23, "onset_of_direct_absorption_at_1_per_μm_eV": 4.02, "onset_above_band_gap_eV": 0.43, "onset_of_direct_absorption_at_10_per_μm_eV": 4.25, "direct_absorption_at_589_nm_per_μm": 0, "efficiency_of_an_ideal_solar_cell_0.5_μm_thick_by_direct_absorption_percent": 0.0}, "ground_state": {"method": "r²SCAN", "program": "dft", "energy_above_hull_meV_per_atom": 0, "magnetic_order": "antiferromagnetic", "kind_of_order_is_decided_in_this_method": false}, "notes_on_the_results": {"notes": ["Every transition is moved up by 1.15 eV, which makes the least direct gap 3.94 eV, as in HSE06. The band gap in HSE06 is 3.59 eV, and without phonons nothing is absorbed between the two.", "The transition across r²SCAN's least direct gap, at Γ, is weak: its Kane energy 2|p|²/m is 0.29 eV, as a mean over polarisations. The first transition at that point whose mean Kane energy is 1 eV or more lies 0.29 eV higher.", "Some polarisation reaches 1 per μm at 3.97 eV, and at 4.14 eV all of them do, a spread of 0.17 eV. The first polarisation lies along b and the last nearly perpendicular to the ab plane, 90° apart.", "Up to 11 eV, the mean ε₂, smoothed by 0.1 eV, has peaks of 4.0 at 4.6 eV and 5.9 at 8.0 eV.", "The remaining notes are on the crystal's structure and ground state.", "Learned potentials relaxed some other structures of this formula and put them higher, and DFT didn't calculate them, so one may still be lower.", "The magnetic order is undecided, since the lowest states are too close to rank with confidence.", "The gap depends on the order: in r²SCAN and on the same k-points, another state, with a net moment of 7.0 μB per formula unit, has a gap that is 0.12 eV narrower."]}, "run_times": {"this_property": ["HSE06 single point with band energies (20 atoms, 24 k-points, bands at 6 k-points, spin-polarised): 98 s on 16 vCPUs (Intel Xeon).", "r²SCAN single point with independent-particle optics (20 atoms, 140 k-points, 197 bands, k·p interpolation between the k-points, spin-polarised): 91 s on 16 vCPUs (AMD EPYC).", "r²SCAN single point with independent-particle optics (20 atoms, 140 k-points, 1 k-point for the optics, 77 empty bands, spin-polarised): 89 s on 16 vCPUs (AMD EPYC).", "Together these used 74 vCPU-minutes."]}}